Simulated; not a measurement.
{"formula": "Ga2(SeO4)3", "space_group": "R-3", "property": "band gap under pressure", "method": {"name": "r²SCAN, from cells of slightly less and more volume with the shape and atoms relaxed, at 0 K", "program": "dft", "known_error": "In our tests of r²SCAN on nine mostly stiff crystals without moments, the gap's dE/d ln V was on average 1.0 eV from the measured one and its dE/dP 7 meV per GPa, though a soft crystal's error per GPa can be many times that."}, "notes": ["The remaining notes are on the crystal's structure and ground state.", "The gap in r²SCAN is typically 20 to 30% too narrow, by our tests."], "structure": {"cell": {"a": 8.386, "c": 22.788}, "sites": [["Ga", "6c", 0, 0, 0.1428], ["Ga", "6c", 0, 0, 0.3496], ["Se", "18f", 0.0022, 0.2894, 0.7489], ["O", "18f", 0.0151, 0.8088, 0.1874], ["O", "18f", 0.045, 0.1994, 0.0879], ["O", "18f", 0.0965, 0.221, 0.3985], ["O", "18f", 0.0994, 0.2216, 0.6995]], "relaxed_in": "r²SCAN", "starting_structure": "a calculated one from the Materials Cloud three-dimensional crystals database, as copied in the data set Massive Atomic Diversity"}, "values": {"gap_slope_with_pressure_meV_per_GPa": 76.3, "gap_slope_with_log_volume_eV": -4.43, "least_direct_gap_slope_with_log_volume_eV": -4.84, "hydrostatic_bulk_modulus_GPa": 58.1}, "ground_state": {"method": "r²SCAN", "program": "dft", "energy_above_hull_meV_per_atom": 0, "band_gap_eV": 3.63, "magnetic_order": "none"}, "notes_on_the_results": {"notes": ["With 2% less and more volume (steps of 0.02 in ln V), and the shape and atoms relaxed, the pressure changes by +1.20 and −1.12 GPa, which is a bulk modulus of 58.1 GPa. Each 1% of volume changes a by 0.34% and c by 0.33%.", "The r²SCAN gap changes by +84 meV when squeezed and by −93 meV when stretched, so dE/d ln V is −4.43 eV and dE/dP is 76.3 meV per GPa.", "The least direct gap changes by +93 meV when squeezed and by −101 meV when stretched, so its dE/d ln V is −4.84 eV and its dE/dP is 83.3 meV per GPa."]}, "run_times": {"this_property": ["r²SCAN relaxation in a fixed cell, 5 runs (34 atoms, 98 k-points): from 20 s (2 steps) to 37 s (5 steps) on 16 vCPUs (AMD EPYC), summing to 2.4 min.", "r²SCAN single point with band energies, 3 runs (34 atoms, 25 k-points, bands at 32 k-points): 13 to 14 s each on 16 vCPUs (AMD EPYC), summing to 40 s.", "Together these used 48 vCPU-minutes."]}}